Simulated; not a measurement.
{"formula": "NaAlO2", "space_group": "P4_12_12", "property": "lattice thermal conductivity", "of": {"temperature_K": 600}, "method": {"name": "the phonons' Boltzmann equation with three-phonon, four-phonon and isotope scattering, and wave-like tunnelling between branches, on forces from r²SCAN", "program": "The DFT code, phono3py 4.13 and FourPhonon 1.3, with our own scripts for the force constants", "known_error": "In our test of r²SCAN near 300 K on 7 crystals with such strongly damped phonons, it was typically a factor of 1.4 from the measured value, and mostly too low."}, "notes": ["The crystal is taken as perfectly ordered, and any mixing of its elements on one kind of site, as in a solid solution, would usually lower the conductivity, and greatly if their masses differ widely.", "The conductivity is a mean over directions, for the perfect lattice as it is at 0 K, whether or not that survives to this temperature.", "The force constants were fitted to the forces in 86 randomly displaced supercells, with Born charges found by perturbation theory with r²SCAN.", "The strongest bonds set the cubic forces' share, which says little of a loosely held atom.", "The carriers' medians are weighted by the heat that each mode carries, and that of the free path needn't be the product of the other two. These medians follow whichever modes still carry the heat, so more scattering can raise them.", "Branches are counted from the lowest at each wavevector.", "The phonons' mesh has 567 wavevectors, and a listed mode's share of the heat is that of all its equivalent wavevectors together. The modes nearest Γ also stand for the longer waves that the mesh misses, so their shares, and those of the lowest frequencies, depend on the mesh. The four-phonon rates are sampled at random, so the lifetime and share of a mode that is scattered mostly that way can be far off.", "Tunnelling between branches is in the conductivity, and is left out of the shares of the heat and of the medians.", "Wavevectors q are in the reciprocal axes of the conventional cell.", "The remaining notes are on the crystal's structure and ground state.", "The gap in r²SCAN is typically 20 to 30% too narrow, by our tests."], "caution": "Some of these results are doubtful; see the notes after them.", "structure": {"cell": {"a": 5.308, "c": 7.055}, "sites": [["Na", "4a", 0.2069, 0.2069, 0], ["Al", "4a", 0.8092, 0.8092, 0], ["O", "8b", 0.1336, 0.7702, 0.9523]], "relaxed_in": "r²SCAN", "starting_structure": "a calculated one from the Materials Cloud three-dimensional crystals database, as copied in the data set Massive Atomic Diversity"}, "values": {"conductivity_W_per_m_K": 2.8, "conductivity_by_axis_W_per_m_K": {"a": 2.4, "b": 2.4, "c": 3.5}, "isotopically_pure_conductivity_W_per_m_K": 2.8, "conductivity_in_100_nm_grains_W_per_m_K": 2.4, "conductivity_by_axis_within_one_100_nm_grain_W_per_m_K": {"a": 2.1, "b": 2.1, "c": 3.0}, "frequency_below_which_heat_is_carried_in_100_nm_grains_cm-1": {"50%": 89, "90%": 486}, "percent_of_heat_by_the_lowest_three_branches_in_100_nm_grains": 51, "lattice_thermal_diffusivity_mm2_per_s": 0.92, "isochoric_heat_capacity_MJ_per_m3_K": 3.01, "heat_carriers": {"median_free_path_nm": 11, "median_speed_km_per_s": 3.7, "median_lifetime_ps": 2.0, "percent_of_heat_capacity_that_carries_half_the_heat": 0.53}, "frequency_below_which_heat_is_carried_cm-1": {"50%": 70, "90%": 419}, "percent_of_heat_by_frequency_cm-1": {"0 to 100": 65, "100 to 200": 13, "200 to 300": 7, "300 to 400": 4, "400 to 500": 4, "500 to 600": 4, "over 600": 4}, "percent_of_heat_by_branch": {"1": 20, "2": 30, "3": 10, "4": 9, "5": 2, "6": 2, "7 to 48": 26}, "modes_that_carry_the_most_heat": [{"branch": 2, "at": "q = (1/9, 0, 0)", "equivalent_wavevectors": 4, "frequency_cm-1": 34, "speed_km_per_s": 4.8, "lifetime_ps": 24, "percent_of_heat": 8.4}, {"branch": 2, "at": "q = (0, 0, 1/7)", "equivalent_wavevectors": 2, "frequency_cm-1": 36, "speed_km_per_s": 5.1, "lifetime_ps": 27, "percent_of_heat": 5.1}, {"branch": 2, "at": "q = (1/9, 0, 1/7)", "equivalent_wavevectors": 8, "frequency_cm-1": 42, "speed_km_per_s": 4.3, "lifetime_ps": 11, "percent_of_heat": 5.1}, {"branch": 1, "at": "q = (0, 0, 1/7)", "equivalent_wavevectors": 2, "frequency_cm-1": 33, "speed_km_per_s": 5.0, "lifetime_ps": 24, "percent_of_heat": 4.3}, {"branch": 1, "at": "q = (1/9, 0, 0)", "equivalent_wavevectors": 4, "frequency_cm-1": 26, "speed_km_per_s": 3.7, "lifetime_ps": 21, "percent_of_heat": 4.3}, {"branch": 4, "at": "q = (1/9, 0, 1/7)", "equivalent_wavevectors": 8, "frequency_cm-1": 78, "speed_km_per_s": 7.3, "lifetime_ps": 2.0, "percent_of_heat": 2.7}, {"branch": 2, "at": "q = (1/9, 1/9, 0)", "equivalent_wavevectors": 4, "frequency_cm-1": 47, "speed_km_per_s": 4.3, "lifetime_ps": 8.6, "percent_of_heat": 2.0}, {"branch": 1, "at": "q = (1/9, 1/9, 1/7)", "equivalent_wavevectors": 8, "frequency_cm-1": 41, "speed_km_per_s": 3.6, "lifetime_ps": 6.9, "percent_of_heat": 2.0}], "heat_capacity_weighted_anharmonic_linewidth_percent_of_frequency": 6.9, "cubic_forces_at_classical_thermal_displacements_percent_of_harmonic": 23, "four_phonon_percent_of_heat_carrying_phonons_scattering": 24, "tunnelling_percent_of_conductivity": 34}, "ground_state": {"method": "r²SCAN", "program": "dft", "energy_above_hull_meV_per_atom": 0, "magnetic_order": "none"}, "notes_on_the_results": {"notes": ["The conductivity would be 24% higher without four-phonon scattering, and unchanged in the relaxation-time approximation.", "Our own correction for the longest sound waves, which phono3py's mesh samples poorly, gives 11% of the conductivity.", "The grains' walls are taken to scatter every phonon. The conductivity in grains includes 0.94 W/(m K) of tunnelling, which was calculated again with the walls' scattering added to the modes' widths. The values by axis within one grain include tunnelling.", "Tunnelling isn't calculated again for the mean values without four-phonon scattering and with one isotope of each element, but is held at 0.94 W/(m K).", "By the fitted force constants, the lowest optical mode at Γ is 60 cm⁻¹, moving the atoms mostly perpendicular to c, with 71% of its kinetic energy on Na and 22% on O; and the lowest mode of the waves that double the cell, at M, is 33 cm⁻¹, moving the atoms mostly perpendicular to c, with 54% of its kinetic energy on Na and 37% on O. Under 40 cm⁻¹ the fit can be off by tens of cm⁻¹, and can hide a weak instability. A mode can be low because its atoms are heavy, so these shares needn't show which atom is held most loosely.", "At 600 K its phonons are strongly damped. Heat then also shifts their frequencies, which is left out, and can change the value by a third or more.", "A separate calculation of its harmonic spectrum, by frozen waves, found no imaginary mode at its own wavevectors."]}, "run_times": {"this_property": ["Drawing of randomly displaced supercells: 2 s on 4 vCPUs (AMD EPYC).", "r²SCAN single point, 58 runs: from 5 s (80 atoms, 4 k-points) to 20 s (80 atoms, 6 k-points) on 16 vCPUs, summing to 9.8 min.", "r²SCAN single point, 32 runs: from 12 s (48 atoms, 6 k-points) to 33 s (80 atoms, 3 k-points) on 4 vCPUs (Intel Xeon), summing to 11 min.", "r²SCAN DFPT permittivity and Born charges with their ground state (16 atoms, 54 k-points, further k-points of its own for the field's response): 11 s on 16 vCPUs (Intel Xeon).", "phono3py and FourPhonon, phonon Boltzmann transport with three-phonon scattering and randomly sampled four-phonon processes, after a fit of force constants to given forces (16 atoms, 567 three-phonon q-points): 3.7 min on 16 vCPUs (AMD EPYC).", "Together these used 4.4 vCPU-hours."]}}